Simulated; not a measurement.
{"molecule": "InBr3(NCMe)", "what": "The cross section and rate for the ionisation of (acetonitrile)tribromoindium by electrons, with its polarisability, in the gas", "formula": "C2H3Br3InN", "ligands": {"NCMe": "acetonitrile"}, "about": "Each species is calculated as one molecule in vacuum, in its lowest form found. Molecules are chosen to fill series, and some have never been made.", "series": ["The ions of MBr3(NCMe), in the gas", "The ions of In(NCMe)X3, in the gas", "The ions of InBr3L (L neutral), in the gas"], "method": {"structure": "The lowest form found of the neutral, a singlet, from starts that the learned potential OrbMol-v2 proposed. It was relaxed in ωB97X-D3(BJ), in PySCF.", "cross_section": "The binary-encounter-Bethe (BEB) model of Kim and Rudd (Phys. Rev. A 50, 3954), a formula with no fitted constant, on the binding and kinetic energies of Hartree–Fock orbitals from PySCF 2.15.1. Those are in def2-TZVP. The level with the largest share (87%) of the orbital that ωB97X-D3(BJ)'s ion lacks is moved to ωB97M-V's vertical ionisation energy, as is any that lies above that, and the others keep Hartree–Fock's energies, which are often too deep. The rates depend strongly on those levels, so they're rougher than the peak. It's the total over all the ions that a collision gives, but leaves out excitation followed by autoionisation. Orbitals of like energies are listed together. Atoms beyond Ne have that basis uncontracted, and SBKJC core potentials, after Huo and Kim (Chem. Phys. Lett. 319, 576). Ionisation from those cores is left out.", "on_G₀W₀'s_levels": "The same sum, on ωB97X-D3(BJ)'s orbitals in that basis, with their binding energies from PySCF's G₀W₀ (density-fitted, by analytic continuation), and with no level moved. Each estimates a band of the photoelectron spectrum, without spin–orbit coupling, though beyond about 20 eV a real band often breaks up into satellites. Levels that DFT puts deeper than 40 eV only keep DFT's energies, and are marked so. A level's make-up is Löwdin's, in the free atoms' orbitals.", "dipole_and_polarisability": "ωB97M-V without its VV10 term, in PySCF, with all electrons in x2c-TZVPPall and diffuse functions. The polarisability is the electronic part alone, from the dipole in small static fields."}, "checks_against_measurements": ["On 13 measured peak cross sections of main-group molecules (etchants, CO2 and halides of Si, Ga, Ge and Sn), BEB on Hartree–Fock's levels is off by a mean of 1.54 Å² (20.6%), and it misses the limits that were set beforehand (20% in values, 50% in their differences, and 85% of those with the right sign). Its mean signed error is -9.8%, and its largest is 3.71 Å². Its differences between related molecules are 38% off, and 10 of the 11 that are clearly not zero have the right sign. On those 13, BEB on G₀W₀'s levels is off by 22.7%, and misses the limits too. On 7 more (alcohols, oxides of nitrogen and C2H2), which are too few to judge, the two are off by 12.5% and 20.6%, or 16.1% and 19.5% with a rough value for SiMe4.", "The rates, and the cross sections away from the peak, aren't checked.", "On 240 measured photoelectron bands up to 20 eV, of 50 small closed-shell molecules with no metal (matched in order), G₀W₀ is off by a mean of 0.24 eV (1.6%) and at most 1.0 eV, which passes the limit of 3% that was set beforehand. On 58 measured first bands of closed shells, many with heavy atoms, G₀W₀ is off by a mean of 0.15 eV (1.3%) and at most 0.5 eV, which passes the limit of 3% that was set beforehand. Radicals' aren't checked.", "On 16 measured polarisabilities (of hydrides, halides, three metallocenes and OsO4), ωB97M-V is off by a mean of 0.31 Å³ (3.6%), which passes the limit of 6% that was set beforehand, as do its trends. It had no case like this one, so this counts as unchecked."], "vertical_ionisation_energy_eV": {"ωB97M-V": 9.92, "PBE0-D3(BJ)": 9.42, "r²SCAN-D4": 9.16, "B2GP-PLYP-D3(BJ)": 9.92, "CCSD(T)": 9.99}, "Hartree–Fock_orbitals_[binding_eV,kinetic_eV,electrons]": [[10.7, 19.4, 6, "moved to the ionisation energy"], [10.9, 18.7, 4], [11.2, 18.4, 2], [12.1, 18.9, 4], [14.0, 22.4, 2], [15.0, 37.9, 4], [18.6, 27.2, 4], [18.9, 45.0, 2], [20.9, 43.8, 2], [26.7, 30.1, 4], [27.2, 24.0, 2], [29.2, 122.7, 4], [29.6, 103.6, 6], [30.0, 47.8, 2], [35.8, 61.0, 2], [98.7, 89.6, 6], [145.9, 59.6, 2], [308.9, 435.8, 4], [425.9, 602.0, 2]], "BEB_cross_section_Å²": {"10 eV": 0.0393, "12 eV": 1.54, "15 eV": 4.94, "20 eV": 9.99, "30 eV": 16.3, "50 eV": 21.1, "70 eV": 21.7, "100 eV": 20.7, "200 eV": 16.1, "500 eV": 9.35, "1000 eV": 5.67}, "its_peak": {"eV": 66, "Å²": 21.7}, "BEB_rate_coefficient_for_Maxwellian_electrons_m³_per_s": {"kT = 2 eV": {"value": 8e-16, "with_the_methods'_highest_and_lowest_ionisation_energies": [7.7e-16, 1.1e-15]}, "kT = 3 eV": {"value": 6.1e-15, "with_the_methods'_highest_and_lowest_ionisation_energies": [6e-15, 7.7e-15]}, "kT = 5 eV": {"value": 3.7e-14, "with_the_methods'_highest_and_lowest_ionisation_energies": [3.6e-14, 4.2e-14]}, "kT = 10 eV": {"value": 1.7e-13, "with_the_methods'_highest_and_lowest_ionisation_energies": [1.7e-13, 1.9e-13]}}, "on_G₀W₀'s_levels": {"G₀W₀_levels_[binding_eV,kinetic_eV,electrons,make-up]": [[10.1, 18.5, 2, "100% Br 4p"], [10.2, 19.8, 8, "99% Br 4p"], [10.6, 19.3, 2, "90% Br 4p"], [11.4, 19.5, 4, "86% Br 4p"], [13.2, 26.5, 2, "57% Br 4p, 20% In 5s"], [14.5, 39.3, 4, "50% N 2p, 36% C 2p"], [16.9, 43.8, 2, "44% N 2p"], [17.6, 28.1, 4, "63% C 2p, 25% H 1s"], [19.1, 42.8, 2, "44% C 2p"], [22.9, 49.5, 4, "62% Br 4s, 30% In 4d"], [23.4, 46.4, 2, "61% Br 4s, 28% In 4d"], [25.2, 121.1, 4, "99% In 4d"], [25.3, 84.3, 6, "69% In 4d, 27% Br 4s"], [26.6, 40.7, 2, "47% C 2s, 24% C 2p"], [30.7, 62.0, 2, "43% N 2s, 28% C 2s"], [86.2, 89.8, 6, "100% In 4p", "DFT's"], [129.3, 60.4, 2, "99% In 4s", "DFT's"], [282.7, 435.3, 4, "99% C 1s", "DFT's"], [394.4, 601.3, 2, "99% N 1s", "DFT's"]], "BEB_cross_section_Å²": {"12 eV": 1.88, "15 eV": 5.57, "20 eV": 10.9, "30 eV": 17.8, "50 eV": 22.9, "70 eV": 23.5, "100 eV": 22.3, "200 eV": 17.3, "500 eV": 10.1, "1000 eV": 6.11}, "its_peak": {"eV": 66, "Å²": 23.5}, "BEB_rate_coefficient_for_Maxwellian_electrons_m³_per_s": {"kT = 2 eV": 9e-16, "kT = 3 eV": 6.9e-15, "kT = 5 eV": 4e-14, "kT = 10 eV": 1.9e-13}, "agreement": "Its first level, at 10.07 eV, is within 1% of ωB97M-V's vertical ionisation energy without its spin–orbit shift. Its peak is 8% above that on Hartree–Fock's levels, and its rate at kT = 3 eV is 12% above theirs."}, "in_ωB97M-V": {"dipole_moment_D": 9.15, "mean_polarisability_Å³": 19.8}, "atoms_in_ωB97X-D3(BJ)_Å": "In 0.000 0.000 0.000; Br 0.371 -1.990 1.374; Br -2.244 0.976 -0.009; Br 1.895 1.502 -0.374; C -0.151 -2.169 -4.384; C -0.099 -1.522 -3.082; N -0.059 -1.014 -2.060; H -1.125 -1.986 -4.838; H 0.000 -3.242 -4.258; H 0.634 -1.760 -5.021", "run_times": ["ωB97X-D3(BJ) relaxations of a neutral species, with its vibrations, and its single points in four functionals and with spin–orbit coupling, and its ions at that structure, its Hartree–Fock orbitals and its dipole in small fields, in PySCF (10 atoms): 1,735 s on 8 vCPUs (AMD EPYC).", "ωB97X-D3(BJ) single points of a neutral and its cation, with the neutral's Hartree–Fock orbitals and G0W0 levels, in PySCF (10 atoms): 327 s on 8 vCPUs (Intel Xeon)."]}